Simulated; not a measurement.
{"formula": "Ca2RhAl3", "space_group": "R-3m", "property": "electric field gradients and quadrupole couplings", "method": {"name": "r²SCAN", "program": "dft", "known_error": "In our tests on 74 crystals, 83 quadrupole couplings of various elements lay typically 10% from the measured ones, and within 25% four times in five, though small ones can be far off."}, "notes": ["The gradients are for atoms at rest. Vzz is the tensor's principal value of largest size. A coupling is the size of eQVzz/h, for the isotope's tabulated quadrupole moment Q (Stone, IAEA, INDC(NDS)-0833, 2021)."], "caution": "Some of these results are doubtful; see the notes after them.", "structure": {"cell": {"a": 5.51, "c": 13.408}, "sites": [["Ca", "6c", 0, 0, 0.3728], ["Rh", "3a", 0, 0, 0], ["Al", "9d", 0.5, 0, 0.5]], "relaxed_in": "r²SCAN", "starting_structure": "a calculated one from the Alexandria database"}, "values": {"sites": {"Ca": {"Vzz_1e21_V_per_m2": 0.52, "asymmetry": 0.0, "isotope": "43Ca", "quadrupole_coupling_size_MHz": 0.514, "highest_NQR_line_MHz": 0.11}, "Rh": {"Vzz_1e21_V_per_m2": -0.4, "asymmetry": 0.0}, "Al": {"Vzz_1e21_V_per_m2": -1.55, "asymmetry": 0.18, "Vzz_axis": "at 22° to its shortest bond (to Rh)", "isotope": "27Al", "quadrupole_coupling_size_MHz": 5.49, "highest_NQR_line_MHz": 1.64}}}, "ground_state": {"method": "r²SCAN", "program": "dft", "energy_above_hull_meV_per_atom": 59, "magnetic_order": "none"}, "notes_on_the_results": {"notes": ["By Löwdin's projections, Al's p orbital along the axis of Vzz holds 0.89 electrons, and the two across it 0.76 each on average. These counts move charge from anions to cations, so they compare only between sites with like neighbours, and to about 0.03 electron. In our tests an imbalance of under 0.2 electron followed the gradient poorly.", "At Ca and Rh, a coarser mesh of k-points may change the gradient by up to a quarter, or by 0.04 × 10²¹ V/m² where it is small.", "The remaining notes are on the crystal's structure and ground state.", "Another structure of this formula, one from OQMD in space group P6_3/mmc, lies 59 meV per atom below the crystal."]}, "run_times": {"this_property": ["r²SCAN single point with electric field gradients (6 atoms, 15×15×15 k-mesh): 5 s on 16 vCPUs (AMD EPYC).", "r²SCAN single point with electric field gradients (6 atoms, 12×12×12 k-mesh): 26 s on 4 vCPUs (Intel Xeon).", "r²SCAN single point (6 atoms, 9×9×9 k-mesh): 12 s on 4 vCPUs (Intel Xeon).", "Together these used 3.9 vCPU-minutes."]}}